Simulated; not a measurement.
{"formula": "C24H26N8", "space_group": "P-1", "property": "effective masses", "method": {"name": "r²SCAN+rVV10 without spin–orbit coupling or phonons, as the bare bands' conductivity masses, averaged over each edge's carriers at 300 K", "program": "The DFT code and BoltzTraP2 26.3.1"}, "notes": ["A carrier's mass is the harmonic mean over directions.", "The distance to the next band is the least at one k-point, among the states within 0.1 eV of the edge.", "Values are capped at 50 mₑ. A heavier mass is only rough, and the interpolation's noise can make it far too light.", "Coordinates of k are in the reciprocal axes of the conventional cell.", "The remaining notes are on the crystal's structure and ground state.", "In a crystal of molecules, the gap in r²SCAN+rVV10 was typically 35 to 45% narrower than by G₀W₀ in our tests."], "caution": "Some of these results are doubtful; see the notes after them.", "values": {"electron_mass_mₑ": 4.7, "electron_masses_by_direction_mₑ": {"at 14° from [1−1−1]": 2.0, "at 12° from b": 14, "at 19° from [111]": 18}, "electron_density_of_states_mass_mₑ": 11, "effective_density_of_conduction_states_at_300_K_per_cm3": 9e+20, "conduction_bottom_at": "near k = (0.48, 0.14, −0.09)", "distance_to_the_next_conduction_band_eV": 0.0, "hole_mass_mₑ": 8.4, "hole_masses_by_direction_mₑ": {"at 2° from c": 3.5, "at 14° from [1−10]": 14, "at 22° from [110]": "over 50"}, "hole_density_of_states_mass_mₑ": 10, "effective_density_of_valence_states_at_300_K_per_cm3": 8.4e+20, "valence_top_at": "zone-boundary point k = (0.5, 0.5, −0.5)", "distance_to_the_next_valence_band_eV": 0.0}, "structure": {"cell": {"a": 7.771, "b": 8.33, "c": 8.688, "alpha": 113.69, "beta": 97.21, "gamma": 89.38}, "sites": [["C", "2i", 0.0666, 0.2215, 0.2403], ["C", "2i", 0.1195, 0.6827, 0.5072], ["C", "2i", 0.1057, 0.1824, 0.9472], ["C", "2i", 0.1827, 0.6625, 0.6582], ["C", "2i", 0.1697, 0.1626, 0.096], ["C", "2i", 0.2179, 0.6372, 0.3588], ["C", "2i", 0.2045, 0.1268, 0.8141], ["C", "2i", 0.3376, 0.789, 0.3728], ["C", "2i", 0.3556, 0.5889, 0.6822], ["C", "2i", 0.3621, 0.0535, 0.8337], ["C", "2i", 0.3904, 0.5629, 0.8464], ["C", "2i", 0.4158, 0.0382, 0.9866], ["H", "2i", -0.0191, 0.2392, 0.9383], ["H", "2i", 0.1223, 0.6009, 0.2454], ["H", "2i", 0.1585, 0.1429, 0.698], ["H", "2i", 0.2666, 0.9087, 0.3951], ["H", "2i", 0.294, 0.5222, 0.3448], ["H", "2i", 0.3059, 0.4573, 0.8427], ["H", "2i", 0.3637, 0.4645, 0.5729], ["H", "2i", 0.3924, 0.7546, 0.2546], ["H", "2i", 0.3661, 0.6814, 0.9544], ["H", "2i", 0.446, 0.8166, 0.4742], ["H", "2i", 0.4452, 0.0089, 0.7351], ["H", "2i", 0.4555, 0.6783, 0.6768], ["H", "2i", 0.525, 0.5299, 0.8675], ["N", "2i", 0.0372, 0.2557, 0.5092], ["N", "2i", 0.0863, 0.7102, 0.7828], ["N", "2i", 0.1328, 0.2056, 0.3825], ["N", "2i", 0.3215, 0.0918, 0.1153]], "relaxed_in": "r²SCAN+rVV10", "starting_structure": "a measured one from the Crystallography Open Database"}, "ground_state": {"method": "r²SCAN+rVV10", "program": "dft", "energy_above_hull_meV_per_atom": 210, "magnetic_order": "none"}, "notes_on_the_results": {"notes": ["Holes, whose edge lies at the zone-boundary point k = (0.5, 0.5, −0.5): 3.54 mₑ at 2° from c, 13.9 at 14° from [1−10] and 500 at 22° from [110], with a harmonic mean of 8.43. Their density-of-states mass, with all bands and valleys, is 10.4 mₑ. At the edge's own wavevector, the next band lies 0.11 eV lower. Among the states within 0.1 eV of the edge, that vertical distance falls to zero.", "HSE06 puts the conduction bottom at zone-boundary point k = (0.5, 0, 0), so the electrons' masses may differ from these.", "The remaining notes are on the crystal's structure and ground state.", "Its volume ends 10% smaller than in the measured structure from which it began. The calculation leaves out thermal and zero-point expansion."], "on_the_method": {"known_error": "We have no test on crystals of molecules or on bands as narrow as its electrons' and holes', whose masses depend strongly on the functional, and whose real carriers often hop as small polarons."}}, "run_times": {"this_property": ["r²SCAN+rVV10 single point with band energies, 6 runs (58 atoms, 3×3×3 k-mesh): from 7 s (bands at 1 k-point) to 49 s (bands at 320 k-points) on 16 vCPUs, summing to 3.0 min.", "BoltzTraP2, band interpolation and Boltzmann transport (58 atoms, 7 bands, 583 irreducible k-points): 9 s on 4 vCPUs (AMD EPYC).", "Together these used 49 vCPU-minutes."]}}